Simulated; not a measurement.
{"formula": "ScPd15Zn4", "space_group": "P4/mmm", "property": "plasma frequency and Fermi velocity", "method": {"name": "r²SCAN", "program": "The DFT code and BoltzTraP2 26.3.1", "known_error": "In our tests on 28 metals, its plasma frequencies missed the measured ones by 13% in the median and were mostly too high, most of all in the magnets Fe and FeSn, at 1.7 and 2.6 times the measured."}, "notes": ["BoltzTraP2 interpolated the bands from 3250 irreducible k-points. The sums over the Fermi surface are at 300 K, without spin–orbit coupling. The plasma frequency is Drude's, unscreened. All electrons are taken to have one mean free path λ, which isn't calculated. Correlations that make electrons heavier are left out."], "values": {"plasma_frequency_eV": 4.16, "rms_fermi_velocity_1e5_m_per_s": 3.2, "resistivity_times_mean_free_path_1e-16_ohm_m2": 11.1, "lowest_plasma_frequency_eV": 3.47, "highest_plasma_frequency_eV": 4.46, "resistivity_times_mean_free_path_along_best_axis_1e-16_ohm_m2": 9.91, "resistivity_times_mean_free_path_along_worst_axis_1e-16_ohm_m2": 14.6}, "structure": {"cell": {"a": 3.902, "c": 19.405}, "sites": [["Sc", "1a", 0, 0, 0], ["Pd", "1c", 0.5, 0.5, 0], ["Pd", "2e", 0, 0.5, 0.5], ["Pd", "2h", 0.5, 0.5, 0.2034], ["Pd", "2h", 0.5, 0.5, 0.4019], ["Pd", "4i", 0, 0.5, 0.1047], ["Pd", "4i", 0, 0.5, 0.3031], ["Zn", "2g", 0, 0, 0.2056], ["Zn", "2g", 0, 0, 0.401]], "relaxed_in": "r²SCAN", "starting_structure": "a calculated one from the Alexandria database"}, "ground_state": {"method": "r²SCAN", "program": "dft", "energy_above_hull_meV_per_atom": 49, "magnetic_order": "none"}, "notes_on_the_results": {"notes": ["The plasma frequency is 4.46 eV in the ab plane and 3.47 along c, with a root mean square of 4.16. On their own k-mesh, these sums have 0.96 states per eV and atom at the Fermi level.", "The resistivity times λ is 9.91 × 10⁻¹⁶ Ω m² in the ab plane and 14.6 along c, with a harmonic mean of 11.1."]}, "run_times": {"this_property": ["r²SCAN single point with band energies, 19 runs (20 atoms, 144 k-points): from 22 s (bands at 44 k-points) to 1.9 min (bands at 320 k-points) on 16 vCPUs, summing to 19 min.", "BoltzTraP2, band interpolation and Boltzmann transport, 5 runs (20 atoms, 15 bands): from 4 s (44 irreducible k-points) to 17 s (1,224 irreducible k-points) on 4 vCPUs (AMD EPYC), summing to 41 s.", "BoltzTraP2, band interpolation and Boltzmann transport (20 atoms, 15 bands, 3,250 irreducible k-points): 58 s on 32 vCPUs (Intel Xeon).", "Together these used 5.7 vCPU-hours."]}}